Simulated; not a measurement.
{"formula": "Be2C", "space_group": "Fm-3m", "property": "point defect", "of": {"defect": "interstitial Be"}, "method": {"name": "r²SCAN supercell at one k-point, searched from several starting structures in PBEsol, corrected for its size, and set against HSE06's band edges", "program": "VASP 6.6.1, with our DFT code for the band edges and the permittivity, and pydefect 0.10.1 for the correction"}, "notes": ["Charges from +2 to 0 were calculated, in a supercell of 108 atoms whose images lie 9.7 Å apart. There, at one mean-value k-point, away from Γ, VASP relaxed four defect structures with PBEsol, and then, with r²SCAN, the best at each charge that the defect held. A relaxation stops, often at its first step in the second functional, once it is predicted to gain under 4 meV more in the first or 8 meV in the second, and that gain is counted. One that runs out of steps may have up to 50 meV left. The size correction (after Kumagai and Oba) uses a static permittivity of 14.5.", "Aligned by the mean electrostatic potential, HSE06's valence-band top lies 0.45 eV below r²SCAN's, and its conduction-band bottom 0.06 eV below r²SCAN's, whose gap is 1.52 eV with the supercell's settings. Unless it is said below, a deep level stays put while those edges move, so its depth changes by that edge's shift.", "Only the nearest neighbours are listed, so longer bonds may be left out.", "The remaining notes are on the crystal's structure and ground state.", "The gap in r²SCAN is typically 20 to 30% too narrow, by our tests."], "caution": "Some of these results are doubtful; see the notes after them.", "values": {"host_band_gap_eV": 1.91, "stable_charges": [2, 1, 0], "further_charges_may_be_stable": true, "transition_levels": [{"charges": "+2/+1", "above_valence_band_eV": 1.84, "below_conduction_band_eV": 0.08, "kind": "shallow donor"}, {"charges": "+1/0", "above_valence_band_eV": 1.89, "below_conduction_band_eV": 0.02, "kind": "shallow donor"}], "formation_energy_with_fermi_level_at_valence_band_top_eV": {"+2": 2.57, "+1": 4.41, "0": 6.3}, "formation_energy_with_fermi_level_in_mid_gap_eV": 4.48, "growth_for_these_energies": {"favours_the_defect": "most", "chemical_potentials_from_elements_at_0_K_eV": {"Be": 0.0}, "in_equilibrium_with": ["elemental Be"]}, "opposite_growth": {"chemical_potentials_from_elements_at_0_K_eV": {"Be": -0.43}, "in_equilibrium_with": ["elemental C"], "adds_to_formation_energy_eV": 0.43}}, "structure": {"cell": {"a": 4.321}, "sites": [["Be", "8c", 0.25, 0.25, 0.25], ["C", "4a", 0, 0, 0]], "relaxed_in": "r²SCAN", "starting_structure": "a measured one from the Crystallography Open Database"}, "ground_state": {"method": "r²SCAN", "program": "our DFT code", "energy_above_hull_meV_per_atom": 0, "magnetic_order": "none"}, "notes_on_the_results": {"notes": ["The level (+2/+1) is shallow: no deeper state of its electron was found by a search that began in PBEsol, and a hydrogen-like model with a calculated band mass of 0.29 free-electron masses binds it by roughly 0.076 eV. The level (+1/0) is shallow: no deeper state of its electron was found by a search that began in PBEsol, and a hydrogen-like model with a calculated band mass of 0.29 free-electron masses binds it by roughly 0.019 eV.", "At a charge of +2, it has 8 Be at 1.98 to 2.01 Å and 6 C at 2.10 to 2.14 Å.", "No run was made at a negative charge, since the search stops where PBEsol shows no level of the defect's own for more electrons, so such a state isn't ruled out."], "on_the_method": {"known_error": "This sort of defect wasn't checked systematically, but donors' levels deeper than 0.1 eV were 0.4 eV from measured ones on average, and anion vacancies' 0.6 eV; formation energies were 0.5 eV off for Schottky and Frenkel pairs, nearly all in halides, and a like calculation of neutral oxygen vacancies was 0.8 eV off."}}, "run_times": {"this_property": ["Our DFT code, r²SCAN single point (3 atoms, 432 k-points): 4 s on 4 vCPUs (AMD EPYC).", "Our DFT code, HSE06 single point with band energies (3 atoms, 432 k-points, bands at 1 k-point): 5 s on 16 vCPUs (AMD EPYC).", "Our DFT code, r²SCAN single point with band energies (3 atoms, 10×10×10 k-mesh, bands at 4 k-points): 4 s on 4 vCPUs (AMD EPYC).", "Our DFT code, r²SCAN DFPT Γ-point phonons, permittivity and Born charges with their ground state (3 atoms, 432 k-points, further k-points of its own for the field's response): 6 s on 4 vCPUs (AMD EPYC).", "pydefect, finite-size charge corrections, 5 runs: 2 to 3 s each on 4 vCPUs, summing to 11 s.", "Its runs, timed or not, include those on the perfect crystal, and any on an element, but not those behind its hull of competing phases."]}}